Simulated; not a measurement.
{"formula": "La2MgZnTe5", "space_group": "Cmc2_1", "property": "point defect", "of": {"defect": "interstitial H"}, "method": {"name": "HSE06 supercell at one k-point, with the atoms held where r²SCAN+rVV10 left them after a search in PBEsol, and corrected for its size", "program": "VASP 6.6.1, with our DFT code for the band gap and the permittivities, and pydefect 0.10.1 for the correction", "known_error": "Hydrogen's levels were 0.09 eV from measured ones on average in eight semiconductors."}, "notes": ["Charges from +1 to −1 were calculated, in a supercell of 54 atoms whose images lie 11.5 Å apart. There, at one mean-value k-point, away from Γ, VASP relaxed eleven defect structures with PBEsol, and then, with r²SCAN+rVV10, the best at each charge that the defect held. A relaxation stops, often at its first step in the second functional, once it is predicted to gain under 4 meV more in the first or 8 meV in the second, and that gain is counted. One that runs out of steps may have up to 50 meV left. The size correction (after Kumagai and Oba) uses a static permittivity of 19 to 20 by axis.", "Only its likeliest places were calculated, so a lower one may have been missed. Only the nearest neighbours are listed, so longer bonds may be left out.", "The remaining notes are on the crystal's structure and ground state.", "Without spin–orbit coupling, a narrow gap in r²SCAN+rVV10 of a compound of Sb, Te, Hg or Tl can be too wide as well as too narrow.", "With spin–orbit coupling a gap in r²SCAN+rVV10 is usually too narrow, so it needn't be nearer the real one than the gap without."], "caution": "Some of these results are doubtful; see the notes after them.", "values": {"host_band_gap_eV": 1.37, "stable_charges": [1, -1], "transition_levels": [{"charges": "+1/-1", "above_valence_band_eV": 0.69, "below_conduction_band_eV": 0.68}]}, "structure": {"cell": {"a": 4.366, "b": 19.011, "c": 12.95}, "sites": [["La", "4a", 0, 0.1132, 0], ["La", "4a", 0, 0.1307, 0.3839], ["Mg", "4a", 0, 0.2025, 0.6738], ["Zn", "4a", 0, 0.4367, 0.2318], ["Te", "4a", 0, 0.0468, 0.6246], ["Te", "4a", 0, 0.2861, 0.0231], ["Te", "4a", 0, 0.3103, 0.3335], ["Te", "4a", 0, 0.3544, 0.688], ["Te", "4a", 0, 0.4977, 0.9078]], "relaxed_in": "r²SCAN+rVV10", "starting_structure": "a calculated one from the Alexandria database"}, "ground_state": {"method": "r²SCAN+rVV10", "program": "our DFT code", "energy_above_hull_meV_per_atom": 21, "magnetic_order": "none"}, "notes_on_the_results": {"notes": ["VASP then ran HSE06 on four of the defect's structures and on the perfect cell, with the atoms held. Those are the states that were stable in r²SCAN or might become so, and the hybrid hasn't tested any other charge. The valence-band top is the perfect cell's highest level, moved by r²SCAN's step from its k-point to the true top, and the gap of 1.4 eV is HSE06's by our DFT code. These values leave out spin–orbit coupling, which narrows the ground state's gap by 0.20 eV.", "As the Fermi level rises through the gap, the defect's charge goes from +1 to −1. (+1/−1) lies 0.69 eV above the valence-band top and 0.68 eV below the conduction-band bottom. It takes more than one electron at once (negative U), and there the charge 0 lies 0.21 eV higher.", "Counting from the valence-band top, the study from r²SCAN+rVV10's energies, in the same gap, has (+1/−1) at 0.66 eV.", "At a charge of +1, it has 1 Te at 1.78 Å. At a charge of −1, it has 2 La at 2.07 Å.", "Much of the conduction-band bottom lies on La, whose 4f levels r²SCAN+rVV10 misplaces, so the defect's levels are less sure than usual."]}, "run_times": {"this_property": ["Our DFT code, r²SCAN single point, 2 runs (18 atoms): 21 s (20 k-points) and 51 s (80 k-points) on 4 vCPUs (AMD EPYC).", "Our DFT code, r²SCAN single point with band energies (18 atoms, 20 k-points, bands at 48 k-points): 22 s on 16 vCPUs (AMD EPYC).", "Our DFT code, r²SCAN single point with band energies, 2 runs (18 atoms): 28 s (60 k-points, bands at 4 k-points) and 34 s (20 k-points, bands at 16 k-points) on 4 vCPUs (AMD EPYC).", "Our DFT code, HSE06 single point with band energies (18 atoms, 48 k-points, bands at 1 k-point): 13 min on 32 vCPUs (AMD EPYC).", "Our DFT code, r²SCAN DFPT Γ-point phonons, permittivity and Born charges with their ground state (18 atoms, 81 k-points, further k-points of its own for the field's response): 5.0 min on 16 vCPUs (AMD EPYC).", "pydefect, finite-size charge corrections, 20 runs: 2 to 3 s each on 4 vCPUs, summing to 42 s.", "Its runs, timed or not, include those on the perfect crystal, and the semilocal search for the defect's structures."]}}